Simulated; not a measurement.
{"formula": "Cu2OCl2", "space_group": "Fddd", "property": "lattice thermal conductivity", "of": {"temperature_K": 600}, "method": {"name": "the phonons' Boltzmann equation with three-phonon, four-phonon and isotope scattering but none by spins, and wave-like tunnelling between branches, on forces from r²SCAN", "program": "The DFT code, phono3py 4.13 and FourPhonon 1.3, with our own scripts for the force constants", "known_error": "In our test of r²SCAN near 300 K on 7 crystals with such strongly damped phonons, it was typically a factor of 1.4 from the measured value, and mostly too low. None of those was a metal or a magnet, or held hydrogen."}, "notes": ["The conductivity is a mean over directions, for the perfect lattice as it is at 0 K, whether or not that survives to this temperature.", "The force constants were fitted to the forces in 64 randomly displaced supercells, with Born charges found by perturbation theory with PBEsol+U, on the crystal as relaxed in that, with a U of 7 eV on Cu.", "The strongest bonds set the cubic forces' share, which says little of a loosely held atom.", "The carriers' medians are weighted by the heat that each mode carries, and that of the free path needn't be the product of the other two. These medians follow whichever modes still carry the heat, so more scattering can raise them.", "The carriers' speed along a direction is only its part that way, and the figures that name no direction are of the mean.", "Branches are counted from the lowest at each wavevector.", "The phonons' mesh has 980 wavevectors, and a listed mode's share of the heat is that of all its equivalent wavevectors together. The modes nearest Γ also stand for the longer waves that the mesh misses, so their shares, and those of the lowest frequencies, depend on the mesh. The four-phonon rates are sampled at random, so the lifetime and share of a mode that is scattered mostly that way can be far off.", "Tunnelling between branches is in the conductivity, and is left out of the shares of the heat and of the medians.", "The heat capacity and the diffusivity too are the vibrations' alone.", "Wavevectors q are in the reciprocal axes of the conventional cell.", "The remaining notes are on the crystal's structure and ground state.", "r²SCAN can choose the wrong magnetic order, or give one to a crystal that really has none."], "caution": "Some of these results are doubtful; see the notes after them.", "structure": {"origin_choice": 2, "cell": {"a": 7.67, "b": 9.472, "c": 9.712}, "sites": [["Cu", "16c", 0, 0, 0], ["O", "8a", 0.125, 0.125, 0.125], ["Cl", "16g", 0.125, 0.125, 0.4223]], "relaxed_in": "r²SCAN", "starting_structure": "a measured one from the Crystallography Open Database"}, "values": {"conductivity_W_per_m_K": 2.0, "conductivity_by_axis_W_per_m_K": {"a": 1.9, "b": 2.7, "c": 1.2}, "isotopically_pure_conductivity_W_per_m_K": 2.0, "conductivity_in_100_nm_grains_W_per_m_K": 1.7, "conductivity_by_axis_within_one_100_nm_grain_W_per_m_K": {"a": 1.7, "b": 2.3, "c": 1.1}, "frequency_below_which_heat_is_carried_in_100_nm_grains_cm-1": {"50%": 54, "90%": 198}, "percent_of_heat_by_the_lowest_three_branches_in_100_nm_grains": 64, "lattice_thermal_diffusivity_mm2_per_s": 0.87, "isochoric_heat_capacity_MJ_per_m3_K": 2.26, "heat_carriers": {"median_free_path_nm": 8.0, "median_speed_km_per_s": 2.3, "median_lifetime_ps": 3.0, "percent_of_heat_capacity_that_carries_half_the_heat": 2.0}, "heat_carriers_along_the_best_direction": {"median_speed_km_per_s": 2.0, "median_lifetime_ps": 2.9, "percent_of_heat_capacity_that_carries_half_the_heat": 1.4}, "heat_carriers_along_the_worst_direction": {"median_speed_km_per_s": 1.3, "median_lifetime_ps": 3.6, "percent_of_heat_capacity_that_carries_half_the_heat": 0.78}, "frequency_below_which_heat_is_carried_cm-1": {"50%": 47, "90%": 181}, "percent_of_heat_by_frequency_cm-1": {"0 to 25": 20, "25 to 50": 32, "50 to 75": 18, "75 to 100": 10, "100 to 125": 6, "125 to 150": 2, "150 to 175": 1, "175 to 200": 3, "200 to 225": 2, "225 to 250": 1, "over 250": 5}, "percent_of_heat_by_branch": {"1": 26, "2": 25, "3": 17, "4": 6, "5": 4, "6": 1, "7 to 30": 19}, "modes_that_carry_the_most_heat": [{"branch": 3, "at": "q = (0, 1/7, 0)", "equivalent_wavevectors": 2, "frequency_cm-1": 24, "speed_km_per_s": 4.7, "lifetime_ps": 22, "percent_of_heat": 2.0}, {"branch": 2, "at": "q = (1/7, 0, 0)", "equivalent_wavevectors": 2, "frequency_cm-1": 21, "speed_km_per_s": 3.2, "lifetime_ps": 28, "percent_of_heat": 1.6}, {"branch": 1, "at": "q = (1/7, 2/7, 1/5)", "equivalent_wavevectors": 8, "frequency_cm-1": 22, "speed_km_per_s": 3.2, "lifetime_ps": 9.7, "percent_of_heat": 1.3}, {"branch": 3, "at": "q = (1/7, 1/7, 1/5)", "equivalent_wavevectors": 8, "frequency_cm-1": 44, "speed_km_per_s": 4.0, "lifetime_ps": 4.9, "percent_of_heat": 1.3}, {"branch": 2, "at": "q = (1/7, 1/7, 1/5)", "equivalent_wavevectors": 8, "frequency_cm-1": 26, "speed_km_per_s": 2.5, "lifetime_ps": 13, "percent_of_heat": 1.3}, {"branch": 2, "at": "q = (1/7, 0, 1/5)", "equivalent_wavevectors": 4, "frequency_cm-1": 24, "speed_km_per_s": 3.0, "lifetime_ps": 15, "percent_of_heat": 1.3}, {"branch": 3, "at": "q = (1/7, 1/7, 0)", "equivalent_wavevectors": 4, "frequency_cm-1": 39, "speed_km_per_s": 4.4, "lifetime_ps": 7.2, "percent_of_heat": 1.2}, {"branch": 1, "at": "q = (0, 1/7, 1/5)", "equivalent_wavevectors": 4, "frequency_cm-1": 19, "speed_km_per_s": 2.9, "lifetime_ps": 16, "percent_of_heat": 1.2}], "heat_capacity_weighted_anharmonic_linewidth_percent_of_frequency": 5.0, "that_linewidth_without_four_phonon_scattering_percent": 3.2, "cubic_forces_at_classical_thermal_displacements_percent_of_harmonic": 29, "four_phonon_percent_of_heat_carrying_phonons_scattering": 27, "tunnelling_percent_of_conductivity": 14}, "ground_state": {"method": "r²SCAN", "program": "dft", "energy_above_hull_meV_per_atom": 5, "magnetic_order": "antiferromagnetic"}, "notes_on_the_results": {"notes": ["The forces are those of the antiferromagnetic state that was calculated, at 0 K. Its spins then have less symmetry than the crystal, so the fit averages the force constants over their domains, and misses the harmonic forces by 2.7%. Heat that the spins carry is left out, and so is their scattering of phonons. That scattering would lower the lattice's part, above all where the spins are disordered. In our test at 300 K, MnF₂, MnO and MnTe, and NiO and Fe₂O₃ with a U, came out at 0.7 to 1.4 times their measured conductivities, but Cr₂O₃ at 3.4 times.", "The conductivity would be 39% higher without four-phonon scattering, and unchanged in the relaxation-time approximation.", "Our own correction for the longest sound waves, which phono3py's mesh samples poorly, gives 7% of the conductivity.", "The grains' walls are taken to scatter every phonon. The conductivity in grains includes 0.28 W/(m K) of tunnelling, which was calculated again with the walls' scattering added to the modes' widths. The values by axis within one grain include tunnelling.", "Tunnelling isn't calculated again for the mean values without four-phonon scattering and with one isotope of each element, but is held at 0.28 W/(m K).", "By the fitted force constants, the lowest optical mode at Γ is 55 cm⁻¹, with 81% of its kinetic energy on Cl and 15% on Cu; and the lowest mode of the waves that double the cell, at q = (1/2, 1/2, 1/2), is 33 cm⁻¹, with 64% of its kinetic energy on Cu, 26% on Cl and 10% on O. Under 40 cm⁻¹ the fit can be off by tens of cm⁻¹, and can hide a weak instability. A mode can be low because its atoms are heavy, so these shares needn't show which atom is held most loosely.", "At 600 K its phonons are strongly damped. Heat then also shifts their frequencies, which is left out, and can change the value by a third or more.", "A separate calculation of its harmonic spectrum, by frozen waves, found no imaginary mode at its own wavevectors.", "The remaining notes are on the crystal's structure and ground state.", "Without a U, the gap in r²SCAN of a compound with moments on an open d shell can be several times too narrow."]}, "run_times": {"this_property": ["Drawing of randomly displaced supercells: 1 s on 4 vCPUs (AMD EPYC).", "r²SCAN single point, 68 runs (spin-polarised): from 22 s (80 atoms, 4 k-points) to 1.9 min (100 atoms, 12 k-points) on 16 vCPUs, summing to 54 min.", "PBEsol+U single point, 5 runs (20 atoms, spin-polarised): from 11 s (3×3×3 k-mesh, light settings) to 31 s (108 k-points) on 4 vCPUs (AMD EPYC), summing to 87 s.", "PBEsol+U search for the lowest filling of the orbitals, 2 runs (20 atoms, 8 k-points, spin-polarised, light settings): 8 to 12 s each on 4 vCPUs (AMD EPYC).", "PBEsol+U relaxation (20 atoms, 32 k-points, spin-polarised, 6 steps): 13 s on 16 vCPUs (AMD EPYC).", "PBEsol+U single point with band energies, 2 runs (20 atoms, 108 k-points, spin-polarised): 15 s (bands at 4 k-points) and 28 s (bands at 45 k-points) on 16 vCPUs (AMD EPYC).", "PBEsol+U DFPT permittivity and Born charges with their ground state (20 atoms, 64 k-points, further k-points of its own for the field's response, spin-polarised): 45 s on 16 vCPUs (AMD EPYC).", "phono3py and FourPhonon, phonon Boltzmann transport with three-phonon scattering and randomly sampled four-phonon processes, after a fit of force constants to given forces (10 atoms, 980 three-phonon q-points): 5.0 min on 16 vCPUs (AMD EPYC).", "Together these used 16 vCPU-hours."]}}